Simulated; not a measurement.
{"formula": "Zr5Co4Ru", "space_group": "P4/mmm", "property": "plasma frequency and Fermi velocity", "method": {"name": "r²SCAN", "program": "The DFT code and BoltzTraP2 26.3.1", "known_error": "In our tests on 28 metals, its plasma frequencies missed the measured ones by 13% in the median and were mostly too high, most of all in the magnets Fe and FeSn, at 1.7 and 2.6 times the measured."}, "notes": ["BoltzTraP2 interpolated the bands from 1965 irreducible k-points. The sums over the Fermi surface are at 300 K, without spin–orbit coupling. The plasma frequency is Drude's, unscreened. All electrons are taken to have one mean free path λ, which isn't calculated. Correlations that make electrons heavier are left out.", "These are the figures of the magnetic order that is given, and can change much with that order.", "The remaining notes are on the crystal's structure and ground state.", "r²SCAN puts the magnetic metals Cr, Fe and Co too low in energy beside many of their compounds, so one that has been made can seem unstable, most of all where that element is among its competing phases.", "r²SCAN can give a metal moments that are too large, or that the real one lacks, and can choose the wrong order."], "values": {"plasma_frequency_eV": 4.16, "rms_fermi_velocity_1e5_m_per_s": 4.66, "resistivity_times_mean_free_path_1e-16_ohm_m2": 14.3, "lowest_plasma_frequency_eV": 3.51, "highest_plasma_frequency_eV": 4.45, "resistivity_times_mean_free_path_along_best_axis_1e-16_ohm_m2": 12.6, "resistivity_times_mean_free_path_along_worst_axis_1e-16_ohm_m2": 19.6, "spin_polarisation_of_current_percent": 38}, "structure": {"cell": {"a": 3.22, "c": 16.101}, "sites": [["Zr", "1a", 0, 0, 0], ["Zr", "2g", 0, 0, 0.199], ["Zr", "2g", 0, 0, 0.3977], ["Co", "2h", 0.5, 0.5, 0.0991], ["Co", "2h", 0.5, 0.5, 0.2987], ["Ru", "1d", 0.5, 0.5, 0.5]], "relaxed_in": "r²SCAN", "starting_structure": "a calculated one from the Alexandria database"}, "ground_state": {"method": "r²SCAN", "program": "dft", "energy_above_hull_meV_per_atom": 4, "magnetic_order": "ferromagnetic"}, "notes_on_the_results": {"notes": ["The plasma frequency is 4.45 eV in the ab plane and 3.51 along c, with a root mean square of 4.16.", "The resistivity times λ is 12.6 × 10⁻¹⁶ Ω m² in the ab plane and 19.6 along c, with a harmonic mean of 14.3.", "The mean plasma frequency is 3.45 eV for the majority spin and 2.32 eV for the minority spin, which add in squares. In these sums the two spins have 0.40 and 0.11 states per eV and atom, with root-mean-square velocities of 4.39 and 5.49 × 10⁵ m/s. With one relaxation time, the current's spin polarisation is 38%, in favour of the majority spin."]}, "run_times": {"this_property": ["r²SCAN single point with band energies, 13 runs (10 atoms, 512 k-points, spin-polarised): from 11 s (bands at 56 k-points) to 47 s (bands at 132 k-points) on 16 vCPUs, summing to 6.5 min.", "BoltzTraP2, band interpolation and Boltzmann transport, 5 runs (10 atoms): from 7 s (15 bands, 56 irreducible k-points) to 33 s (16 bands, 1,965 irreducible k-points) on 4 vCPUs (Intel Xeon), summing to 68 s.", "Together these used 1.8 vCPU-hours."]}}